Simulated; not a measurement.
{"formula": "Sc3Co2Cu", "space_group": "P4/mmm", "property": "plasma frequency and Fermi velocity", "method": {"name": "r²SCAN", "program": "The DFT code and BoltzTraP2 26.3.1", "known_error": "In our tests on 28 metals, its plasma frequencies missed the measured ones by 13% in the median and were mostly too high, most of all in the magnets Fe and FeSn, at 1.7 and 2.6 times the measured."}, "notes": ["BoltzTraP2 interpolated the bands from 484 irreducible k-points. The sums over the Fermi surface are at 300 K, without spin–orbit coupling. The plasma frequency is Drude's, unscreened. All electrons are taken to have one mean free path λ, which isn't calculated. Correlations that make electrons heavier are left out.", "These are the figures of the magnetic order that is given, and can change much with that order.", "The remaining notes are on the crystal's structure and ground state.", "r²SCAN can give a metal moments that are too large, or that the real one lacks, and can choose the wrong order."], "caution": "The crystal's structure or ground state is in some doubt; see the notes after the results.", "structure": {"cell": {"a": 3.187, "c": 9.505}, "sites": [["Sc", "1a", 0, 0, 0], ["Sc", "2g", 0, 0, 0.3243], ["Co", "2h", 0.5, 0.5, 0.1681], ["Cu", "1d", 0.5, 0.5, 0.5]], "relaxed_in": "r²SCAN", "starting_structure": "a calculated one from the Alexandria database"}, "values": {"plasma_frequency_eV": 4.58, "rms_fermi_velocity_1e5_m_per_s": 4.83, "resistivity_times_mean_free_path_1e-16_ohm_m2": 12.6, "lowest_plasma_frequency_eV": 4.46, "highest_plasma_frequency_eV": 4.65, "resistivity_times_mean_free_path_along_best_axis_1e-16_ohm_m2": 11.9, "resistivity_times_mean_free_path_along_worst_axis_1e-16_ohm_m2": 14.1, "spin_polarisation_of_current_percent": 60}, "ground_state": {"method": "r²SCAN", "program": "dft", "energy_above_hull_meV_per_atom": 0, "magnetic_order": "ferromagnetic", "kind_of_order_is_decided_in_this_method": false}, "notes_on_the_results": {"notes": ["The plasma frequency is 4.65 eV in the ab plane and 4.46 along c, with a root mean square of 4.58.", "The resistivity times λ is 11.9 × 10⁻¹⁶ Ω m² in the ab plane and 14.1 along c, with a harmonic mean of 12.6.", "The mean plasma frequency is 4.10 eV for the majority spin and 2.06 eV for the minority spin, which add in squares. In these sums the two spins have 0.30 and 0.26 states per eV and atom, with root-mean-square velocities of 5.88 and 3.20 × 10⁵ m/s. With one relaxation time, the current's spin polarisation is 60%, in favour of the majority spin.", "The remaining notes are on the crystal's structure and ground state.", "The magnetic order is undecided, since the lowest states are too close to rank with confidence."]}, "run_times": {"this_property": ["r²SCAN single point with band energies (6 atoms, 968 k-points, bands at 84 k-points, spin-polarised): 26 s on 4 vCPUs (AMD EPYC).", "r²SCAN single point with band energies, 4 runs (6 atoms, 968 k-points, spin-polarised): from 11 s (bands at 216 k-points) to 17 s (bands at 484 k-points) on 16 vCPUs (AMD EPYC), summing to 53 s.", "BoltzTraP2, band interpolation and Boltzmann transport, 3 runs (6 atoms, 10 bands): from 12 s (84 irreducible k-points) to 14 s (484 irreducible k-points) on 4 vCPUs (AMD EPYC), summing to 39 s.", "Together these used 18 vCPU-minutes."]}}